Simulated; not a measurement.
{"formula": "Ba2BiAlS5", "space_group": "Cmc2_1", "property": "surface energy and band edges", "of": {"face": "(1 0 0)", "termination": "Ba2BiAlS5, with Ba2BiAlS5 at 2.03 Å beneath it as cut"}, "method": {"name": "r²SCAN+rVV10 on a slab, with HSE06 for the band edges that are marked so", "program": "dft", "known_error": "In our tests on ten faces, ionisation energies were on average 0.4 eV off in HSE06 and 0.8 in r²SCAN, and up to 1.1 and 1.7 too low (MgO), and seven faces' affinities 0.3 and 0.4 eV off on average, and up to 0.9 and 1.2; the surface energy is untested."}, "notes": ["The band edges are the crystal's own, and leave out the face's states in the gap.", "The cut breaks 10.2 Ba–S (3.12 to 3.42 Å), 3.4 Bi–S (2.76 to 2.93 Å) and 1.7 Al–S (2.37 Å) bonds per nm², for the two new faces together.", "The slab is bare and stoichiometric. A learned potential (PET-OMat) chose its cut and starting positions, from which r²SCAN+rVV10 relaxed it, with its middle held. A reconstruction may have been missed.", "The remaining notes are on the crystal's structure and ground state.", "Without spin–orbit coupling, the gap in r²SCAN+rVV10 of a compound of Pb, Bi or Po can be far wider than the real one, as it is in PbTe and Bi₂Te₃.", "With spin–orbit coupling a gap in r²SCAN+rVV10 is usually too narrow, so it needn't be nearer the real one than the gap without."], "caution": "Some of these results are doubtful; see the notes after them.", "values": {"surface_energy_J_per_m2": 0.77, "ionisation_energy_eV": 5.03, "electron_affinity_eV": 2.65, "ionisation_energy_hse06_eV": 5.25, "electron_affinity_hse06_eV": 2.48, "gap_at_face_eV": 1.8, "filled_surface_states_above_valence_top_eV": 0.22, "empty_surface_states_below_conduction_bottom_eV": 0.36, "tensile_surface_stress_averaged_over_directions_N_per_m": -0.1, "outer_atoms_move_out_from_slab_middle_A": {"Ba": -0.1, "Bi": -0.16, "S": {"least": -0.17, "greatest": 0.21}, "Al": -0.55}}, "structure": {"cell": {"a": 4.065, "b": 17.929, "c": 13.096}, "sites": [["Ba", "4a", 0, 0.1133, 0], ["Ba", "4a", 0, 0.1317, 0.3543], ["Bi", "4a", 0, 0.2027, 0.651], ["Al", "4a", 0, 0.4491, 0.2654], ["S", "4a", 0, 0.0264, 0.6791], ["S", "4a", 0, 0.2903, 0.0091], ["S", "4a", 0, 0.3255, 0.3072], ["S", "4a", 0, 0.346, 0.6748], ["S", "4a", 0, 0.4928, 0.9143]], "relaxed_in": "r²SCAN+rVV10", "starting_structure": "a calculated one from the Alexandria database", "slab": {"atoms": 162, "thickness_A": 18.3, "surface_cell": {"a": 13.1, "b": 17.93, "gamma": 90.0}}}, "ground_state": {"method": "r²SCAN+rVV10", "program": "dft", "energy_above_hull_meV_per_atom": 33, "magnetic_order": "none"}, "notes_on_the_results": {"notes": ["The surface stress isn't converged with thickness: a thinner slab gives 0.2 N/m.", "The values leave out spin–orbit coupling, which takes the crystal's gap from 2.38 to 1.92 eV, and can move both band edges.", "The remaining notes are on the crystal's structure and ground state.", "The crystal lies 33 meV per atom above another structure of this formula, one built by analogy with a form of Ba₂BiGaS₅, in space group Pnma."]}, "run_times": {"this_property": ["The learned potential PET-OMat, first guess at the structure, which DFT may not use (18 atoms): 13 s on 4 vCPUs (AMD EPYC).", "The learned potential PET-OMat, screening and relaxations of candidate slabs, 4 runs (at most 128 atoms): from 55 s (1 face) to 5.9 min (13 faces) on 16 vCPUs (AMD EPYC), summing to 9.5 min.", "r²SCAN+rVV10 relaxation in a fixed cell, 8 runs (cell with vacuum): from 54 s (36 atoms, 8 k-points, 8 steps) to 3.2 min (162 atoms, 2 k-points, 7 steps) on 16 vCPUs (Intel Xeon), summing to 16 min.", "r²SCAN+rVV10 single point, 15 runs: from 16 s (72 atoms, 2 k-points, cell with vacuum) to 4.1 min (162 atoms, 4 k-points, cell with vacuum) on 16 vCPUs, summing to 22 min.", "r²SCAN+rVV10 single point, 6 runs: from 19 s (36 atoms, 3 k-points, cell with vacuum) to 36 s (18 atoms, 48 k-points) on 4 vCPUs (Intel Xeon), summing to 3.0 min.", "r²SCAN+rVV10 single point with band energies, 4 runs (cell with vacuum): from 2.4 min (54 atoms, 10 k-points, bands at 21 k-points) to 14 min (162 atoms, 4 k-points, bands at 12 k-points) on 16 vCPUs (Intel Xeon), summing to 26 min.", "r²SCAN+rVV10 single point with band energies, 2 runs (18 atoms, 20 k-points, bands at 1 k-point): 23 to 24 s each on 4 vCPUs (Intel Xeon).", "HSE06 single point with band energies (18 atoms, 20 k-points, bands at 3 k-points): 42 s on 16 vCPUs (Intel Xeon).", "HSE06 single point, 4 runs (cell with vacuum): from 70 s (36 atoms, 3 k-points) to 3.0 min (108 atoms, 1 k-point) on 16 vCPUs (Intel Xeon), summing to 8.6 min.", "Together these used 22 vCPU-hours.", "These runs were for 6 cuts of its faces together."]}}